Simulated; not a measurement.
{"formula": "MgSnN2", "space_group": "I-42d", "property": "point defect", "of": {"defect": "Al on Sn's site"}, "method": {"name": "r²SCAN supercell at one k-point, searched from several starting structures in PBEsol, corrected for its size, and set against HSE06's band edges", "program": "VASP 6.6.1, with our DFT code for the band edges and the permittivity, and pydefect 0.10.1 for the correction", "known_error": "Twenty-four acceptors' levels were 0.26 eV from measured ones on average, and mostly too deep, and localised holes were up to 0.8 eV too deep; formation energies were 0.5 eV off for Schottky and Frenkel pairs, nearly all in halides, and a like calculation of neutral oxygen vacancies was 0.8 eV off."}, "notes": ["Charges from +1 to −1 were calculated, in a supercell of 64 atoms whose images lie 9.7 Å apart. There, at one mean-value k-point, away from Γ, VASP relaxed ten defect structures with PBEsol, and then, with r²SCAN, the best at each charge that the defect held. A relaxation stops, often at its first step in the second functional, once it is predicted to gain under 4 meV more in the first or 8 meV in the second, and that gain is counted. One that runs out of steps may have up to 50 meV left. The size correction (after Kumagai and Oba) uses a static permittivity of 9.3 to 10.2 by axis.", "Only the nearest neighbours are listed, so longer bonds may be left out.", "The remaining notes are on the crystal's structure and ground state.", "The gap in r²SCAN is typically 20 to 30% too narrow, by our tests."], "caution": "Some of these results are doubtful; see the notes after them.", "values": {"host_band_gap_eV": 2.18, "stable_charges": [0, -1], "further_charges_may_be_stable": true, "transition_levels": [{"charges": "0/-1", "above_valence_band_eV": 0.71, "below_conduction_band_eV": 1.46, "kind": "hole localised at the defect"}], "formation_energy_with_fermi_level_at_valence_band_top_eV": {"+1": 3.02, "0": 2.05, "-1": 2.76}, "formation_energy_with_fermi_level_in_mid_gap_eV": 1.67, "growth_for_these_energies": {"chemical_potentials_from_elements_at_0_K_eV": {"Al": -2.98, "Sn": 0.0}, "in_equilibrium_with": ["elemental Sn", "solid Mg₃N₂ from the Materials Project", "solid AlN from the Materials Project"]}, "unpaired_electrons": {"0": 1, "-1": 0}, "capture_of_a_carrier": {"charge_before": 0, "captures": "electron", "zero_phonon_line_eV": 1.46, "relaxation_energy_eV": 0.49, "mean_phonon_energy_meV": 59, "huang_rhys_factor": 8.3, "classical_barrier_to_nonradiative_capture_eV": 0.48, "emission_peak_if_radiative_eV": 0.97, "emission_width_at_300_K_eV": 0.44}}, "structure": {"cell": {"a": 4.83, "c": 9.564}, "sites": [["Mg", "4a", 0, 0, 0], ["Sn", "4b", 0, 0, 0.5], ["N", "8d", 0.254, 0.25, 0.125]], "relaxed_in": "r²SCAN", "starting_structure": "a calculated one from the Open Quantum Materials Database"}, "ground_state": {"method": "r²SCAN", "program": "our DFT code", "energy_above_hull_meV_per_atom": 21, "magnetic_order": "none"}, "notes_on_the_results": {"notes": ["Aligned by the mean electrostatic potential, HSE06's valence-band top lies 0.54 eV below r²SCAN's, and its conduction-band bottom 0.12 eV above r²SCAN's, whose gap is 1.51 eV with the supercell's settings. These values leave out spin–orbit coupling, which hardly changes the ground state's gap. Unless it is said below, a deep level stays put while those edges move, so its depth changes by that edge's shift.", "At the level (0/−1) the hole is localised on a pair of N that were 3.15 Å apart. Its energy is taken from the orbital that it empties, in the distorted cell with that orbital filled, since r²SCAN would spread it out, and moves with the valence-band top from r²SCAN to HSE06. It isn't known whether the defect can turn positive, since no starting structure put a second hole into the first one's distortion.", "At a charge of −1, it has 4 N at 1.92 Å, where Sn had 4 N at 2.07 Å. At a charge of 0 the defect has the localised hole. It is shared by two N, which close from 3.15 to 2.97 Å and hold 41% and 28% of its orbital.", "By these energies the crystal can't form from N₂ at 1000 K and 1 bar (−1.03 eV for N), so the growth that needs the least of that gas is taken, whether or not it is the best.", "At a charge of 0 the defect can capture an electron from the conduction-band bottom, which frees 1.46 eV. The atoms then move, by 1.3 amu^½ Å in mass-weighted distance, and give 0.49 eV to phonons, so the emission peaks at 0.97 eV. Of that relaxation, 0.14 eV is the correction for the cell's size, mostly for the ions' polarisation beyond it. The motion and its forces are only those within the cell. By the forces that set off that motion, the phonons' mean energy is 59 meV, and so the Huang–Rhys factor is 8.3. That makes the band 0.40 eV wide at half its height in the cold, and 0.44 eV at 300 K. The two states' parabolas cross 0.48 eV up, which is the classical barrier to capture without light. Any error in HSE06's gap passes into these energies. Stiff modes rule the phonons' mean energy, so the Huang–Rhys factor is a lower bound. In our tests in GaN, this method's emission peaks were 0.15 to 0.9 eV too low.", "The remaining notes are on the crystal's structure and ground state.", "The crystal lies 21 meV per atom above another structure of this formula, one from the Materials Project in space group Pna2_1."]}, "run_times": {"this_property": ["Our DFT code, HSE06 single point (8 atoms, 147 k-points): 7.6 min on 16 vCPUs (AMD EPYC).", "Our DFT code, r²SCAN single point with band energies (8 atoms, 6×6×6 k-mesh, bands at 4 k-points): 8 s on 4 vCPUs (AMD EPYC).", "Our DFT code, r²SCAN DFPT Γ-point phonons, permittivity and Born charges with their ground state (8 atoms, 200 k-points, further k-points of its own for the field's response): 28 s on 16 vCPUs (AMD EPYC).", "pydefect, finite-size charge corrections, 12 runs: 2 to 4 s each on 4 vCPUs, summing to 27 s.", "Its runs, timed or not, include those on the perfect crystal, and any on an element, but not those behind its hull of competing phases."]}}